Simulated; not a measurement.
{"formula": "FeBO3", "space_group": "R-3c", "property": "the optical frequencies, with the atoms that move in each", "method": {"name": "lattice dynamics at Γ, starting from the crystal as relaxed in AM05", "program": "VASP 6.6.1", "run_in": "AM05", "as_run": ["VASP calculated the vibrations at Γ from displacements in AM05, for the relaxed crystal, in its magnetic order and averaged over that order's domains."], "in_general": "The harmonic frequencies at the zone centre of the primitive cell are calculated in the ground state's own method and magnetic order, for a metal or an insulator. They leave out the longitudinal shift, anharmonicity and the rest of the zone, so they can't show that a crystal is stable. Against 15 or more crystals' measurements, r²SCAN's and HSE06's highest frequency was typically 2 or 3% off, more if soft. Our DFT code gives the force constants, or VASP the forces on displaced atoms, from which our own scripts take them. The scripts impose the crystal's symmetry and the acoustic sum rule, and find the modes."}, "notes": ["VASP calculated the vibrations at Γ from displacements in AM05, for the relaxed crystal, in its magnetic order and averaged over that order's domains."], "values": {"lowest_optical_vibration_at_Γ_in_cm⁻¹": 200, "highest_vibration_at_Γ_without_the_longitudinal_shift_in_cm⁻¹": 1174}, "structure": {"cell": {"a": 4.612, "c": 14.398}, "sites": [["Fe", "6b", 0, 0, 0], ["B", "6a", 0, 0, 0.25], ["O", "18e", 0.2994, 0, 0.25]], "relaxed_in": "AM05", "starting_structure": "a measured one from the Crystallography Open Database"}, "notes_on_the_results": {"notes": ["Optical vibrations at Γ in cm⁻¹, each with the element that has the largest share of its kinetic energy: 200 (×2, 76% Fe), 201 (47% Fe), 243 (×2, 51% Fe), 250 (×2, 86% O), 300 (100% Fe), 314 (×2, 73% O), 346 (76% O), 354 (×2, 99% O), 375 (89% O), 433 (83% O), 592 (×2, 90% O), 607 (×2, 89% O), 636 (77% B), 674 (59% B), 897 (100% O), 905 (100% O), 1162 (×2, 74% B), 1174 (×2, 75% B). In a polar crystal these are the transverse frequencies.", "Each element's frequency in cm⁻¹, if one of its atoms moved in every primitive cell, all in step, with the other atoms held, as a root mean square over sites and directions: Fe 223, B 904 and O 554. The root mean square of all the frequencies at Γ, with the three acoustic ones as zero, is 598 cm⁻¹."]}, "run_times": {"this_calculation": ["VASP, AM05 forces in one displaced cell for Γ phonons, 15 runs (10 atoms, 448 k-points, spin-polarised): 3.2 to 7.0 min each on 16 vCPUs, summing to 68 min."]}}